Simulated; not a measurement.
{"formula": "ScGa2AlS6", "space_group": "C2/c", "property": "electric field gradients and quadrupole couplings", "method": {"name": "r²SCAN", "program": "dft", "known_error": "In our tests on 74 crystals, 83 quadrupole couplings of various elements lay typically 10% from the measured ones, and within 25% four times in five, though small ones can be far off."}, "notes": ["The gradients are for atoms at rest. Vzz is the tensor's principal value of largest size. A coupling is the size of eQVzz/h, for the isotope's tabulated quadrupole moment Q (Stone, IAEA, INDC(NDS)-0833, 2021). A site's number counts its element's sites in the structure's order.", "The remaining notes are on the crystal's structure and ground state.", "The gap in r²SCAN is typically 20 to 30% too narrow, by our tests."], "caution": "Some of these results are doubtful; see the notes after them.", "values": {"sites": {"Sc": {"Vzz_1e21_V_per_m2": 0.75, "asymmetry": 0.9, "isotope": "45Sc", "quadrupole_coupling_size_MHz": 3.98, "highest_NQR_line_MHz": 0.778}, "Ga": {"Vzz_1e21_V_per_m2": 2.99, "asymmetry": 0.88, "isotope": "69Ga", "quadrupole_coupling_size_MHz": 12.4, "highest_NQR_line_MHz": 6.94}, "Al": {"Vzz_1e21_V_per_m2": -1.86, "asymmetry": 0.11, "Vzz_axis": "towards a neighbouring S", "isotope": "27Al", "quadrupole_coupling_size_MHz": 6.61, "highest_NQR_line_MHz": 1.98}, "S1": {"Vzz_1e21_V_per_m2": 7.45, "asymmetry": 0.47, "isotope": "33S", "quadrupole_coupling_size_MHz": 12.5, "highest_NQR_line_MHz": 6.48}, "S2": {"Vzz_1e21_V_per_m2": 10.8, "asymmetry": 0.78, "isotope": "33S", "quadrupole_coupling_size_MHz": 18.1, "highest_NQR_line_MHz": 9.94}, "S3": {"Vzz_1e21_V_per_m2": -15.7, "asymmetry": 0.27, "isotope": "33S", "quadrupole_coupling_size_MHz": 26.3, "highest_NQR_line_MHz": 13.3}}}, "structure": {"cell": {"a": 11.756, "b": 10.993, "c": 6.317, "beta": 100.45}, "sites": [["Sc", "4e", 0, 0.094, 0.25], ["Ga", "8f", 0.1812, 0.4101, 0.2954], ["Al", "4e", 0, 0.7328, 0.25], ["S", "8f", 0.1162, 0.0945, 0.6376], ["S", "8f", 0.1201, 0.2468, 0.0925], ["S", "8f", 0.13, 0.4111, 0.6266]], "relaxed_in": "r²SCAN", "starting_structure": "a calculated one from the Alexandria database"}, "ground_state": {"method": "r²SCAN", "program": "dft", "energy_above_hull_meV_per_atom": 51, "magnetic_order": "none"}, "notes_on_the_results": {"notes": ["By Löwdin's projections, Al's p orbital along the axis of Vzz holds 0.59 electrons, and the two across it 0.55 each on average. These counts move charge from anions to cations, so they compare only between sites with like neighbours, and to about 0.03 electron. In our tests an imbalance of under 0.2 electron followed the gradient poorly.", "Where the asymmetry is near 1, Vzz's sign and axis say little."]}, "run_times": {"this_property": ["r²SCAN single point with electric field gradients (20 atoms, 108 k-points): 8 s on 16 vCPUs (AMD EPYC).", "r²SCAN single point (20 atoms, 108 k-points): 14 s on 16 vCPUs (AMD EPYC).", "Together these used 5.9 vCPU-minutes."]}}